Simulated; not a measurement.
{"formula": "La2RuPN", "space_group": "P4/nmm", "property": "relaxed structure and formation energy", "method": {"name": "r²SCAN", "program": "dft", "known_error": "On compounds other than oxides and halides in our tests, it missed measured formation enthalpies by 0.06 eV per atom and volumes by 1.6% on average. Its competing phases and elements may have used any of our builds. Put on one zero, their energies agreed within 0.13 meV per atom in nine of ten, but about one magnetic run in fifty ended in another state."}, "notes": ["A learned potential took the relaxation's first steps, and DFT finished it. No distortion of lower symmetry was looked for, except any that an order of spins or orbitals brings, so the crystal may be unstable against one.", "The hull is built from a list of measured and predicted phases of these elements, in the same method. Most of those were relaxed by a learned potential and then loosely by DFT, which in a few left the potential's cell as it was.", "In our tests the cohesive energies of 22 transition metals missed by 0.4 eV per atom on average, and a compound carries its elements' errors in proportion.", "The states at the Fermi level are averaged over about 0.1 eV.", "A label such as La1 counts that element's sites, in the structure's order.", "Our list of phases has no other structure of this formula, so none was compared."], "structure": {"origin_choice": 2, "cell": {"a": 3.98, "c": 12.577}, "sites": [["La", "2c", 0.25, 0.25, 0.1978], ["La", "2c", 0.25, 0.25, 0.5923], ["Ru", "2a", 0.75, 0.25, 0], ["P", "2c", 0.25, 0.25, 0.9016], ["N", "2c", 0.25, 0.25, 0.4068]], "relaxed_in": "r²SCAN", "before_relaxation": {"source": "a calculated one from the Alexandria database", "space_group": "P4/nmm", "origin_choice": 2, "cell": {"a": 3.99, "c": 12.576}, "sites": [["La", "2c", 0.25, 0.25, 0.2], ["La", "2c", 0.25, 0.25, 0.5924], ["Ru", "2a", 0.75, 0.25, 0], ["P", "2c", 0.25, 0.25, 0.8997], ["N", "2c", 0.25, 0.25, 0.4065]]}}, "values": {"formation_energy_eV_per_atom": -1.234, "energy_above_hull_meV_per_atom": 108, "cohesive_energy_eV_per_atom": 5.7, "band_gap_eV": 0.0, "states_at_fermi_level_per_eV_per_atom": 0.6, "unenhanced_sommerfeld_coefficient_mJ_per_K2_per_mol_of_atoms": 1.41, "density_g_per_cm3": 7.07, "volume_Å3_per_atom": 19.92, "magnetic_order": "none", "dimensions_of_bonding": 3, "is_polar": false, "nearest_neighbours_Å": {"La–N": 2.33, "Ru–P": 2.34}, "neighbours": {"La1": "1 N at 2.63 Å, 4 P at 3.08 Å, 4 Ru at 3.19 Å and 8 La (4 at 3.86 and 4 at 3.98 Å) [1 more P at 3.72 Å]", "La2": "5 N (1 at 2.33 and 4 at 2.81 Å) and 12 La (4 at 3.65, 4 at 3.86 and 4 at 3.98 Å)", "Ru": "4 P at 2.34 Å, 4 Ru at 2.81 Å and 4 La at 3.19 Å [RuP₄ tetrahedron, angles 106 to 116°]", "P": "4 Ru at 2.34 Å and 4 La at 3.08 Å", "N": "6 La (1 at 2.33, 1 at 2.63 and 4 at 2.81 Å)"}, "lowest_mixture_of_other_formulas": [{"formula": "LaN", "space_group": "I4mm", "share_of_atoms": 0.4, "formation_energy_eV_per_atom": -1.531, "structure_is_from": "our own calculations"}, {"formula": "LaP", "space_group": "Fm-3m", "share_of_atoms": 0.4, "formation_energy_eV_per_atom": -1.823, "structure_is_from": "the Materials Project"}, {"formula": "Ru", "share_of_atoms": 0.2}], "energy_above_that_mixture_meV_per_atom": 108}, "notes_on_the_results": {"notes": ["Through its 4 P and 1 N, La1 shares edges with 4 La and 4 Ru, and corners with 9 La (La–N/P–La 90 to 180°) and 8 Ru. Through its 5 N, La2 shares edges with 8 La, and corners with 9 La (La–N–La 90 to 180°). Through its 4 P, Ru shares edges with 4 La and 4 Ru, and corners with 8 La and 4 Ru (Ru–P–Ru 116°).", "The formation energy is relative to double hcp La, hcp Ru, black P (measured enthalpies usually start from red P or else from white P, which lies higher) and N₂ molecules.", "The LaN in the mixture lies 12 meV per atom below a measured form, which is in space group Fm-3m (COD 1537959).", "No lower state came from starting with parallel spins."]}, "run_times": {"relaxation_and_ground_state": ["The learned potential PET-MAD, first guess at the structure, which DFT may not use (10 atoms): 14 s on 4 vCPUs (Intel Xeon).", "r²SCAN single point, 5 runs (10 atoms): from 6 s (243 k-points, light settings) to 14 s (243 k-points, spin-polarised, light settings) on 4 vCPUs (AMD EPYC), summing to 48 s.", "r²SCAN relaxation (10 atoms, 196 k-points, 6 steps): 12 s on 4 vCPUs (AMD EPYC).", "r²SCAN relaxation (10 atoms, 486 k-points, 5 steps): 11 s on 16 vCPUs (AMD EPYC).", "r²SCAN single point with band energies (10 atoms, 256 k-points, bands at 130 k-points): 7 s on 16 vCPUs (AMD EPYC).", "Together these used 9.7 vCPU-minutes."]}}